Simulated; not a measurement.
{"formula": "LaP", "space_group": "Fm-3m", "property": "point defect", "of": {"defect": "Hf on La's site"}, "method": {"name": "HSE06 supercell at one k-point, with the atoms held where r²SCAN+rVV10 left them after a search in PBEsol, and corrected for its size", "program": "VASP 6.6.1, with our DFT code for the band gap and the permittivities, and pydefect 0.10.1 for the correction", "known_error": "Twenty donors' levels were 0.13 eV from measured ones on average, but the eight deeper than 0.1 eV were 0.3 off and the worst 1.2; those tests had no host whose gap r²SCAN closes."}, "notes": ["A shallow level's depth isn't the hybrid's own, since the model takes its mass and permittivity from the study in r²SCAN."], "caution": "Some of these results are doubtful; see the notes after them.", "structure": {"cell": {"a": 6.05}, "sites": [["La", "4a", 0, 0, 0], ["P", "4b", 0.5, 0.5, 0.5]], "relaxed_in": "r²SCAN+rVV10", "starting_structure": "a measured one from the Crystallography Open Database"}, "values": {"host_band_gap_eV": 0.13, "stable_charges": [1, 0], "transition_levels": [{"charges": "+1/0", "above_valence_band_eV": 0.13, "below_conduction_band_eV": 0.0, "kind": "shallow donor"}]}, "ground_state": {"method": "r²SCAN+rVV10", "program": "our DFT code", "energy_above_hull_meV_per_atom": 0, "magnetic_order": "none"}, "notes_on_the_results": {"notes": ["Charges from +1 to −1 were calculated, in a supercell of 54 atoms whose images lie 12.8 Å apart. There, at one mean-value k-point, away from Γ, VASP relaxed seven defect structures with PBEsol, and then, with r²SCAN+rVV10, the best at each charge that the defect held. A relaxation stops, often at its first step in the second functional, once it is predicted to gain under 4 meV more in the first or 8 meV in the second, and that gain is counted. One that runs out of steps may have up to 50 meV left. The size correction (after Kumagai and Oba) uses a static permittivity of 58. Across a direct gap of only 0.32 eV that permittivity may be too large, and so the correction too small. It may also be unconverged.", "VASP then ran HSE06 on two of the defect's structures and on the perfect cell, with the atoms held. Those are the states that were stable in r²SCAN or might become so, and the hybrid hasn't tested any other charge. The valence-band top is the perfect cell's highest level, moved by r²SCAN's step from its k-point to the true top, and the gap of 0.1 eV is HSE06's by our DFT code.", "As the Fermi level rises through the gap, the defect's charge goes from +1 to 0. (+1/0) is shallow: no deeper state of its electron was found, and a hydrogen-like model with a calculated band mass of 0.16 free-electron masses binds it by under 0.01 eV. No negative state was found to be stable in the gap.", "Counting from the valence-band top, the study from r²SCAN+rVV10's energies, in the same gap, has (+1/0) shallow, under 0.01 eV from the conduction-band bottom by a hydrogen-like model.", "At a charge of +1, it has 6 P at 2.77 to 2.80 Å, where La had 6 P at 3.03 Å.", "In HSE06 some of the charge is in a band at a charge of 0, so that state is left out.", "Where Hf has a partly filled d or f shell, its levels are less sure, since its structures and spins are r²SCAN's, and a hybrid too can misplace such a shell. Much of the conduction-band bottom lies on La, whose 4f levels r²SCAN+rVV10 misplaces, so the defect's levels are less sure than usual. At a charge of −1 the extra electrons spread widely from each of the search's usual starting structures that settled in PBEsol, whose conduction band lies too low. So three distorted starting structures were relaxed again at a k-point where that band lies 0.23 eV higher. None gave a settled structure with those electrons localised in the gap. A DX centre isn't ruled out.", "These further numbers aren't settled. A state at a charge of 0 isn't counted, since some of the charge is in a band. If it is counted, then by HSE06's own states, at +1 and 0, (+1/0) lies 0.65 eV inside the conduction band. The energy of so spread an electron depends on the cell. At its one k-point, the perfect crystal's lowest empty level lies 0.81 eV above the conduction-band bottom, and the electron gains up to 0.09 eV by exchange with itself.", "Places off the site weren't searched at a charge of +1, and so small an ion may lie lower at one. With so narrow a gap in r²SCAN the bands are far from parabolic, so the band mass is rough, and so is a shallow level's depth. Only the nearest neighbours are listed, so longer bonds may be left out.", "In r²SCAN+rVV10 the crystal's bands meet or nearly do, so its step to the valence-band top is rough.", "The remaining notes are on the crystal's structure and ground state.", "The ground state's bands, in r²SCAN+rVV10, touch or overlap only slightly, and that functional can close a real gap."]}, "run_times": {"this_property": ["Our DFT code, r²SCAN single point, 2 runs (2 atoms): 4 s (6×6×6 k-mesh) and 7 s (16×16×16 k-mesh) on 4 vCPUs (AMD EPYC).", "Our DFT code, r²SCAN single point with band energies, 4 runs (2 atoms): from 4 s (9×9×9 k-mesh, bands at 3 k-points) to 6 s (9×9×9 k-mesh, bands at 132 k-points) on 4 vCPUs (AMD EPYC), summing to 20 s.", "Our DFT code, HSE06 single point with band energies, 4 runs (2 atoms, 7×7×7 k-mesh): from 13 s (bands at 2 k-points) to 34 s (bands at 6 k-points) on 16 vCPUs (AMD EPYC), summing to 84 s.", "Our DFT code, r²SCAN DFPT Γ-point phonons, permittivity and Born charges with their ground state (2 atoms, 9×9×9 k-mesh, 14×14×14 k-mesh for the density and further k-points of its own for the field's response): 19 s on 4 vCPUs (AMD EPYC).", "pydefect, finite-size charge corrections, 7 runs: 2 to 3 s each on 4 vCPUs, summing to 17 s.", "Its runs, timed or not, include those on the perfect crystal, and the semilocal search for the defect's structures."]}}